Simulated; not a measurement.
{"formula": "Mg2Ni3Sb", "space_group": "R-3m", "property": "Mössbauer parameters", "of": {"nucleus": "121Sb"}, "method": {"name": "r²SCAN", "program": "dft", "known_error": "In our tests its isomer shifts missed 16 measured ones by 0.5 mm/s on average, and its quadrupole couplings missed 83 measured ones of various elements, three of them Sb's, by 10% in the median."}, "notes": ["The parameters are for atoms at rest. Velocities are for the γ ray of 37.13 keV. The coupling is eQVzz, for the ground level's tabulated quadrupole moment Q of −543 mb (Stone, IAEA, INDC(NDS)-0833, 2021).", "The isomer shift is against InSb, from the density at the nucleus by a straight line that is fitted to the measured shifts of 16 sites. In our tests that line put InSb itself at +0.47 mm/s, and not at zero. How well it ranks similar crystals hasn't been tested.", "Spin–orbit coupling is left out, which can move the gradients at and beside Sb. In our tests it moved some heavy elements' by next to nothing, and Bi's in Bi₂Se₃ by over half."], "structure": {"cell": {"a": 5.107, "c": 11.898}, "sites": [["Mg", "6c", 0, 0, 0.3785], ["Ni", "9d", 0.5, 0, 0.5], ["Sb", "3a", 0, 0, 0]], "relaxed_in": "r²SCAN", "starting_structure": "a calculated one from the Alexandria database"}, "values": {"sites": {"Sb": {"isomer_shift_mm_per_s": 2.7, "quadrupole_coupling_mm_per_s": 5.1, "Vzz_1e21_V_per_m2": -11.6, "asymmetry": 0, "Vzz_axis": "along c"}}}, "ground_state": {"method": "r²SCAN", "program": "dft", "energy_above_hull_meV_per_atom": 74, "magnetic_order": "none"}, "notes_on_the_results": {"notes": ["By Löwdin's projections, Sb's valence shell holds 1.64 s and 4.07 p electrons, of which the p orbital along the axis of Vzz holds 1.30 electrons, and the two across it 1.38 each on average. These counts move charge from anions to cations, so they compare only between sites with like neighbours, and to about 0.03 electron. In our tests an imbalance of under 0.2 electron followed the gradient poorly. In a few test crystals an s electron was worth about −19 mm/s of shift, and a p electron +1."]}, "run_times": {"this_property": ["r²SCAN single point with electric field gradients (6 atoms, 17×17×17 k-mesh): 15 s on 16 vCPUs (AMD EPYC).", "r²SCAN single point with electric field gradients (6 atoms, 13×13×13 k-mesh): 23 s on 4 vCPUs (AMD EPYC).", "r²SCAN single point (6 atoms, 10×10×10 k-mesh): 16 s on 4 vCPUs (AMD EPYC).", "Together these used 6.6 vCPU-minutes."]}}